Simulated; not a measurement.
{"material": "La₅Si₃ on In₂AsP(001)", "family": "metallic compounds on III–V and II–VI semiconductors", "design": {"semiconductor": "In2AsP", "face": "(001)", "contact": "La5Si3"}, "name": "La₅Si₃ on In₂AsP(001)", "semiconductor": "In2AsP", "semiconductor_face": "(001)", "contact": "La5Si3", "contact_structure": "relaxed from COD 1531377", "contact_space_group": "I4/mcm", "spin": "none, so any magnetic order is left out", "terminating_element": null, "segregated_element": null, "method": "Periodic cells of alternating semiconductor and contact, each with two interfaces and its own orientation of the contact, which takes the strain. The learned potential PET-MAD chose each cell's endings and arrangement. Our DFT code then relaxed all but the semiconductor's middle in r²SCAN (PAW, 480 eV). A barrier joins r²SCAN's Fermi level to the bulk's HSE06 band edges through the electrostatic potential in that middle, with spin–orbit coupling in the valence edge. It and the interface energy are means of the cell's two interfaces. The interface energy is against the bulk semiconductor and the strained contact, whose strain energy is the learned potential's, at the chemical potentials given, which are in the middle of any range that is left free, and against the pure element for any added atoms. That with no reservoir has each cell at the potentials that favour it least, of those that the two crystals allow with the difference between the two mixed elements held as given. A relaxation has settled once its forces are under 0.12 eV/Å and the next step promises under 0.03 eV, or once they are under 0.35 eV/Å and two steps have gained under 0.03 eV.", "check_against_measurements": {"summary": "This method failed its comparison with measurements on such contacts. Against 47 published barriers of cleanly laid contacts on III–V crystals, nearly all pure metals and two on an antimony-covered face, it was 0.30 eV off (root mean square), and 0.19 eV too low on average. The difference between two contacts on one crystal was 0.22 eV off, which is worse than the 0.17 eV of predicting none, though the difference between two semiconductors under one metal did beat that. These compounds, the ordered alloys and interface energies are unchecked. So these values are this method's, and aren't known to be a real contact's.", "properties": {}}, "notes": ["arsenic's chemical potential is against its layers as r²SCAN relaxed them, which lie much further apart than in grey arsenic", "every interface is clean and at 0 K; the search lets the outer 3 to 4 Å of each crystal mix, which for a reactive metal can take up most or all of the contact, as that may be only 11 Å thick", "the search is short and can miss the lowest arrangement, and the barriers have no image lowering or band bending", "the k-mesh is shifted to leave out the zone's centre, so states at a band's very edge aren't sampled; a negative barrier means that the Fermi level lies in the band, and its size is rough", "VASP supplied the band edges' small steps from the k-mesh to the true extrema, and the spin–orbit shift", "the two mixed elements' chemical potentials differ as the energies of formation of InAs and InP do, or as nearly as the contact allows", "In₂AsP is an ordered crystal, which stands for the alloy with equal parts"], "caution": "Some of these results are doubtful; see the notes after them.", "electron_barrier_eV": -0.23, "hole_barrier_eV": 0.99, "hse06_band_gap_eV": 0.75, "interface_energy_J_per_m2": -2.3, "interface_energy_with_no_reservoir_J_per_m2": -1.69, "values_are": "means over the cells", "cells_without_a_result": 0, "barrier_standard_error_eV": 0.17, "barrier_standard_error_is": "from the difference between a cell's two interfaces", "chemical_potentials_against_the_elements_eV": {"In": -0.37, "As": -0.39, "P": -0.37, "La": -0.54, "Si": -0.9}, "cells": [{"contact_face": "(001)", "contact_strains_percent": [5.4, 5.4], "area_angstrom2": 72.2, "formula": "As21In36La28P23Si14", "electron_barrier_eV": -0.23, "hole_barrier_eV": 0.99, "interface_energy_J_per_m2": -2.3, "rough_electron_barriers_at_the_semiconductors_upper_and_lower_faces_from_the_field_in_its_middle_eV": [-0.4, -0.07], "k_mesh": [4, 4, 1], "largest_force_eV_per_angstrom": 0.097, "relaxation_settled": true, "thickest_mixed_layer_angstrom": 6.1, "contact_atoms": 42, "contact_atoms_over_3.6_angstrom_from_the_semiconductors": 15, "structure_from_the_learned_potential": {"lattice_angstrom": [[8.495, 0.0, 0.0], [0.0, 8.496, 0.0], [-2.546, 0.045, 46.176]], "species": ["La", "La", "Si", "La", "La", "P", "Si", "P", "P", "P", "La", "La", "P", "P", "La", "La", "In", "In", "In", "In", "As", "As", "As", "As", "In", "In", "In", "In", "P", "P", "P", "P", "In", "In", "In", "In", "As", "As", "As", "As", "In", "In", "In", "In", "P", "P", "P", "P", "In", "In", "In", "In", "As", "As", "As", "As", "In", "In", "In", "In", "P", "P", "P", "P", "In", "In", "In", "In", "As", "As", "As", "As", "In", "In", "In", "In", "P", "P", "P", "P", "In", "In", "In", "In", "La", "La", "As", "La", "La", "As", "As", "As", "Si", "La", "As", "La", "La", "Si", "La", "La", "La", "Si", "Si", "Si", "Si", "P", "La", "La", "La", "La", "Si", "Si", "La", "La", "La", "La", "La", "La", "Si", "Si", "Si", "Si"], "cartesian_positions_angstrom": [[5.524, 1.665, -17.969], [2.295, 4.489, -17.668], [2.526, 1.136, -18.067], [6.263, 5.673, -17.588], [8.764, 8.055, -17.049], [8.209, 3.228, -16.931], [3.626, 7.72, -16.85], [4.575, 3.653, -16.079], [5.664, 8.268, -15.748], [8.503, 5.144, -15.686], [2.921, 1.537, -14.913], [6.895, 2.538, -14.49], [4.518, 4.718, -14.176], [0.403, 8.494, -14.188], [2.079, 6.199, -13.37], [6.626, 6.69, -13.386], [4.215, 0.225, -12.184], [0.031, 3.898, -12.028], [4.23, 3.22, -11.981], [0.104, 0.986, -11.832], [6.411, 8.437, -10.622], [6.297, 4.227, -10.568], [2.218, 4.349, -10.577], [2.163, 8.528, -10.476], [6.359, 6.342, -8.958], [6.368, 2.101, -8.962], [2.126, 6.42, -8.909], [2.127, 2.193, -8.929], [8.495, 6.372, -7.501], [8.495, 2.124, -7.501], [4.247, 6.372, -7.501], [4.247, 2.124, -7.501], [0.0, 0.0, -6.048], [8.495, 4.248, -6.048], [4.247, 0.0, -6.048], [4.247, 4.248, -6.048], [6.371, 8.496, -4.501], [6.371, 4.248, -4.501], [2.124, 8.496, -4.501], [2.124, 4.248, -4.501], [6.371, 6.372, -2.952], [6.371, 2.124, -2.952], [2.124, 6.372, -2.952], [2.124, 2.124, -2.952], [8.495, 6.372, -1.5], [8.495, 2.124, -1.5], [4.247, 6.372, -1.5], [4.247, 2.124, -1.5], [0.0, 0.0, -0.047], [8.495, 4.248, -0.047], [4.247, 0.0, -0.047], [4.247, 4.248, -0.047], [6.371, 8.496, 1.5], [6.371, 4.248, 1.5], [2.124, 8.496, 1.5], [2.124, 4.248, 1.5], [6.371, 6.372, 3.048], [6.371, 2.124, 3.048], [2.124, 6.372, 3.048], [2.124, 2.124, 3.048], [8.495, 6.372, 4.501], [8.495, 2.124, 4.501], [4.247, 6.372, 4.501], [4.247, 2.124, 4.501], [0.0, 0.0, 5.954], [8.495, 4.248, 5.954], [4.247, 0.0, 5.954], [4.247, 4.248, 5.954], [6.371, 8.496, 7.501], [6.371, 4.248, 7.501], [2.124, 8.496, 7.501], [2.124, 4.248, 7.501], [6.432, 6.359, 9.041], [6.377, 2.13, 9.025], [2.147, 6.36, 9.077], [1.987, 2.139, 9.004], [4.179, 2.12, 10.31], [4.366, 6.36, 10.571], [8.408, 2.26, 10.686], [8.501, 6.246, 10.669], [3.423, 0.075, 11.626], [0.534, 0.022, 11.893], [4.18, 4.111, 11.931], [1.124, 4.25, 12.07], [6.368, 6.499, 13.236], [6.956, 2.102, 13.63], [4.45, 0.369, 14.017], [1.979, 7.097, 14.514], [3.158, 3.018, 14.778], [0.301, 4.307, 14.731], [7.777, 8.313, 15.335], [4.87, 5.383, 15.624], [5.556, 3.319, 16.816], [5.104, 8.481, 16.9], [1.975, 7.656, 17.346], [7.75, 5.91, 17.292], [0.361, 1.797, 17.418], [3.579, 2.271, 17.823], [3.225, 5.196, 18.214], [5.815, 3.437, 19.874], [1.704, 7.783, 20.254], [4.33, 6.17, 21.025], [2.357, 2.525, 19.871], [7.165, 0.112, 19.521], [0.568, 4.217, 19.766], [5.705, 6.742, 19.308], [7.382, 6.124, 21.613], [-0.082, 1.759, 21.788], [4.645, 0.686, 21.19], [2.535, 4.319, 22.269], [1.142, 7.393, 23.269], [5.699, 2.972, 23.119], [-0.374, 4.698, 24.506], [4.265, 6.04, 24.206], [7.087, 0.321, 24.741], [2.974, 1.365, 24.299], [1.193, 7.35, 26.303], [5.691, 3.016, 26.257], [0.633, 2.304, 26.1], [6.338, 6.262, 26.485], [2.389, 4.085, 26.02], [4.498, -0.358, 26.411]]}, "structure_relaxed_in_r2scan": {"lattice_angstrom": [[8.495, 0.0, 0.0], [0.0, 8.496, 0.0], [-2.228, 0.244, 46.569]], "species": ["La", "La", "Si", "La", "La", "P", "Si", "P", "P", "P", "La", "La", "P", "P", "La", "La", "In", "In", "In", "In", "As", "As", "As", "As", "In", "In", "In", "In", "P", "P", "P", "P", "In", "In", "In", "In", "As", "As", "As", "As", "In", "In", "In", "In", "P", "P", "P", "P", "In", "In", "In", "In", "As", "As", "As", "As", "In", "In", "In", "In", "P", "P", "P", "P", "In", "In", "In", "In", "As", "As", "As", "As", "In", "In", "In", "In", "P", "P", "P", "P", "In", "In", "In", "In", "La", "La", "As", "La", "La", "As", "As", "As", "Si", "La", "As", "La", "La", "Si", "La", "La", "La", "Si", "Si", "Si", "Si", "P", "La", "La", "La", "La", "Si", "Si", "La", "La", "La", "La", "La", "La", "Si", "Si", "Si", "Si"], "cartesian_positions_angstrom": [[5.276, 1.553, -18.157], [1.826, 4.238, -17.803], [2.37, 1.015, -18.088], [6.114, 5.516, -17.723], [8.523, 8.11, -17.171], [7.828, 2.674, -17.537], [3.436, 7.524, -17.013], [4.239, 3.752, -16.067], [5.427, 8.111, -15.933], [8.399, 5.418, -15.759], [3.116, 1.344, -14.94], [7.188, 2.878, -14.794], [4.81, 4.634, -14.134], [0.433, 8.707, -14.288], [2.175, 6.116, -14.132], [6.702, 6.867, -13.588], [4.178, 0.172, -12.066], [0.105, 4.101, -12.045], [4.31, 3.185, -11.954], [0.127, 1.162, -11.89], [6.462, 8.468, -10.637], [6.368, 4.239, -10.555], [2.275, 4.293, -10.541], [2.091, 8.567, -10.453], [6.368, 6.366, -8.982], [6.375, 2.109, -8.977], [2.127, 6.402, -8.962], [2.134, 2.192, -8.92], [8.495, 6.372, -7.501], [8.495, 2.124, -7.501], [4.247, 6.372, -7.501], [4.247, 2.124, -7.501], [0.0, 0.0, -6.048], [8.495, 4.248, -6.048], [4.247, 0.0, -6.048], [4.247, 4.248, -6.048], [6.371, 8.496, -4.501], [6.371, 4.248, -4.501], [2.124, 8.496, -4.501], [2.124, 4.248, -4.501], [6.371, 6.372, -2.952], [6.371, 2.124, -2.952], [2.124, 6.372, -2.952], [2.124, 2.124, -2.952], [8.495, 6.372, -1.5], [8.495, 2.124, -1.5], [4.247, 6.372, -1.5], [4.247, 2.124, -1.5], [0.0, 0.0, -0.047], [8.495, 4.248, -0.047], [4.247, 0.0, -0.047], [4.247, 4.248, -0.047], [6.371, 8.496, 1.5], [6.371, 4.248, 1.5], [2.124, 8.496, 1.5], [2.124, 4.248, 1.5], [6.371, 6.372, 3.048], [6.371, 2.124, 3.048], [2.124, 6.372, 3.048], [2.124, 2.124, 3.048], [8.495, 6.372, 4.501], [8.495, 2.124, 4.501], [4.247, 6.372, 4.501], [4.247, 2.124, 4.501], [0.0, 0.0, 5.954], [8.495, 4.248, 5.954], [4.247, 0.0, 5.954], [4.247, 4.248, 5.954], [6.371, 8.496, 7.501], [6.371, 4.248, 7.501], [2.124, 8.496, 7.501], [2.124, 4.248, 7.501], [6.436, 6.357, 9.062], [6.399, 2.132, 9.051], [2.17, 6.354, 9.069], [2.036, 2.138, 9.012], [4.206, 2.122, 10.349], [4.346, 6.362, 10.568], [8.477, 2.227, 10.637], [8.55, 6.246, 10.602], [3.386, 0.069, 11.636], [0.488, -0.017, 11.901], [4.2, 4.133, 11.973], [1.137, 4.247, 12.001], [6.418, 6.484, 13.321], [6.963, 2.021, 13.607], [4.432, 0.358, 14.028], [1.937, 7.101, 14.589], [3.12, 3.023, 14.84], [0.204, 4.362, 14.652], [7.765, 8.341, 15.44], [4.78, 5.461, 15.675], [5.506, 3.374, 16.799], [5.097, 8.494, 16.933], [1.948, 7.694, 17.426], [7.724, 5.952, 17.398], [0.334, 1.833, 17.487], [3.539, 2.289, 17.846], [3.22, 5.246, 18.309], [5.76, 3.471, 19.852], [1.629, 7.836, 20.396], [4.216, 6.234, 21.104], [2.307, 2.54, 19.917], [7.224, 0.117, 19.551], [0.525, 4.249, 19.802], [5.684, 6.782, 19.383], [7.261, 6.084, 21.702], [-0.222, 1.849, 21.81], [4.67, 0.71, 21.032], [2.519, 4.269, 22.297], [1.088, 7.381, 23.441], [5.637, 3.001, 23.125], [-0.339, 4.716, 24.648], [4.099, 6.074, 24.339], [7.093, 0.286, 24.866], [2.979, 1.381, 24.418], [1.209, 7.456, 26.534], [5.651, 3.158, 26.251], [0.634, 2.267, 26.318], [6.304, 6.298, 26.612], [2.351, 4.075, 26.191], [4.463, -0.367, 26.553]]}}], "notes_on_the_results": {"notes": ["in cell 1 the two interfaces together are rich in the semiconductor's anions, as the search could choose among a face's endings and add atoms; a real contact with fewer to draw on could have another barrier", "at electron barriers under 0.10 eV the Fermi level is inside r²SCAN's own conduction band, whose electrons may hold the barrier up", "in its cell the two crystals have mixed, so the interface isn't abrupt: the barrier there is that of the mixed layer found, and not of the contact's own crystal and face, and the interface energy includes the heat of that reaction, as far as this thin cell and short search let it go", "the search could add or remove atoms at the chemical potentials given, as if from a reservoir, and the interface energy includes what that gained; had the two crystals been their only source, with pure elements left over or the alloy's proportions shifted, the same cells would give −1.69 J/m², or less if those elements reacted in turn", "along (001) this ordered alloy is a stack of pure planes, and the search tried only three of each face's four endings, so which parent compound's layer meets the contact, and a surplus of up to a plane, may come from that limit or from only a slight preference"]}, "run_times": ["structure search with the learned potential PET-MAD, 2 runs (106 to 122 atoms): 426 to 452 s each on 16 vCPUs (AMD EPYC, Intel Xeon).", "r²SCAN relaxation in our DFT code (122 atoms): 248 s on 16 vCPUs (Intel Xeon).", "r²SCAN single point in our DFT code (122 atoms): 1,726 s on 16 vCPUs (Intel Xeon)."]}